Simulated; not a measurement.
{"formula": "C28H24Cl2CuN16O8", "space_group": "P-1", "property": "relaxed structure and formation energy", "method": {"name": "r²SCAN+rVV10", "program": "dft", "known_error": "On molecular and organic crystals with hydrogen in our tests, none with a Hubbard U, it put 14 formation energies 0.1 eV per atom below their measured enthalpies, and made volumes 5% too small, on average. Its competing phases and elements may have used any of our builds. Put on one zero, their energies agreed within 0.13 meV per atom in nine of ten, but about one magnetic run in fifty ended in another state."}, "notes": ["The hull is built from a list of measured and predicted phases of these elements, in the same method. Most of those were relaxed by a learned potential and then loosely by DFT, which in a few left the potential's cell as it was.", "In our tests the cohesive energies of 22 transition metals missed by 0.4 eV per atom on average, and a compound carries its elements' errors in proportion.", "The formation energy leaves out zero-point energy, which matters with so much hydrogen.", "The cohesive energy is relative to free atoms, and not to free molecules.", "An organic compound can lie far above the hull and still keep, since its bonds change only over high barriers.", "The groups are judged by their atoms' distances, and leave out bonds to metals.", "A label such as C1 counts that element's sites, in the structure's order.", "The formation energy is relative to fcc Cu, graphite, O₂ molecules, N₂ molecules, H₂ molecules and Cl₂ molecules.", "Our list of phases has no other structure of this formula, so none was compared.", "r²SCAN binds monovalent Cu in oxides too weakly against divalent Cu and the metal, by about 0.1 eV for each Cu atom in our test against measurement. So it makes Cu₂O unstable against CuO and Cu, though the real one is stable.", "Without a U, the gap in r²SCAN+rVV10 of a compound with moments on an open d shell can be several times too narrow.", "r²SCAN+rVV10 can choose the wrong magnetic order, or give one to a crystal that really has none."], "caution": "Some of these results are doubtful; see the notes after them.", "values": {"formation_energy_eV_per_atom": 0.047, "energy_above_hull_meV_per_atom": 506, "cohesive_energy_eV_per_atom": 4.74, "band_gap_eV": 1.9, "gap_is_direct": false, "least_direct_gap_eV": 2.05, "density_g_per_cm3": 1.79, "volume_Å3_per_atom": 9.96, "magnetic_order": "ferromagnetic", "kind_of_order_is_decided_in_this_method": false, "net_moment_μB_per_formula_unit": 1.0, "covalent_groups_of_non_metals_per_formula_unit": {"C14H12N8": 2, "ClO4": 2}, "dimensions_of_bonding": 0, "is_polar": false, "nearest_neighbours_Å": {"C–H": 1.08, "N–N": 1.13, "C–N": 1.33, "O–Cl": 1.45, "Cu–N": 1.97}, "neighbours": {"Cu": "4 N (2 at 1.97 and 2 at 2.03 Å) and 2 O at 2.44 Å [CuN₄O₂ octahedron, uneven bonds, angles 81 to 99°]", "C1 and C12": "1 H at 1.08 Å, 1 N at 1.34 to 1.35 Å and 1 C at 1.38 to 1.39 Å (N–C–C 104 to 122°)", "C2, C3, C4, C5, C10 and C13": "1 H at 1.08 to 1.09 Å and 2 C at 1.39 Å (C–C–C 118 to 119°)", "C6, C7, C8 and C9": "1 N at 1.33 to 1.36 Å and 2 C at 1.38 to 1.51 Å", "C11 and C14": "2 H at 1.09 Å (107 to 110° apart), 1 N at 1.45 to 1.48 Å and 1 C at 1.50 to 1.51 Å (N–C–C 112 to 115°)", "O1, O3 and O4": "1 Cl at 1.45 Å", "O2": "1 Cl at 1.46 Å and 1 Cu at 2.44 Å (Cl–O–Cu 130°)", "N1": "2 C at 1.34 and 1.35 Å (119° apart) and 1 Cu at 2.03 Å", "N2": "1 N at 1.30 Å, 1 C at 1.36 Å (N–N–C 111°) and 1 Cu at 1.97 Å", "N3": "1 N at 1.13 Å", "N4": "2 N at 1.30 and 1.33 Å (106° apart)", "N5": "2 N at 1.13 and 1.23 Å (170° apart)", "N6": "1 N at 1.23 Å and 1 C at 1.48 Å (N–N–C 117°)", "N7": "1 N at 1.33 Å and 2 C at 1.35 and 1.45 Å", "N8": "2 C at 1.33 and 1.34 Å (118° apart)", "H1, H2, H3, H4, H5, H6, H7, H8, H9, H10, H11 and H12": "1 C at 1.08 to 1.09 Å", "Cl": "4 O (3 at 1.45 and 1 at 1.46 Å)"}, "lowest_mixture_of_other_formulas": [{"formula": "C", "share_of_atoms": 0.317}, {"formula": "NH4HCO3", "space_group": "Pccn", "share_of_atoms": 0.253, "formation_energy_eV_per_atom": -0.965, "structure_is_from": "the Materials Project"}, {"formula": "NH4Cl", "space_group": "P-43m", "share_of_atoms": 0.152, "formation_energy_eV_per_atom": -0.706, "structure_is_from": "the Materials Project"}, {"formula": "NH4CH2O2N", "space_group": "Ibam", "share_of_atoms": 0.139, "formation_energy_eV_per_atom": -0.731, "structure_is_from": "the Materials Project"}, {"formula": "N2", "space_group": "P4_2/mnm", "share_of_atoms": 0.127, "formation_energy_eV_per_atom": -0.047, "structure_is_from": "the Materials Project"}, {"formula": "Cu", "share_of_atoms": 0.013}], "energy_above_that_mixture_meV_per_atom": 506}, "structure": {"cell": {"a": 8.135, "b": 8.35, "c": 13.23, "alpha": 97.57, "beta": 92.27, "gamma": 117.29}, "sites": [["Cu", "1a", 0, 0, 0], ["C", "2i", 0.0867, 0.7291, 0.0921], ["C", "2i", 0.1819, 0.6292, 0.1016], ["C", "2i", 0.193, 0.8794, 0.3709], ["C", "2i", 0.2013, 0.0028, 0.4546], ["C", "2i", 0.2396, 0.7435, 0.3868], ["C", "2i", 0.2437, 0.846, 0.9556], ["C", "2i", 0.2503, 0.9507, 0.876], ["C", "2i", 0.2586, -0.0139, 0.5516], ["C", "2i", 0.2941, 0.7372, 0.4864], ["C", "2i", 0.3172, 0.6447, 0.0371], ["C", "2i", 0.2874, 0.1304, 0.6417], ["C", "2i", 0.3279, 0.9728, 0.7849], ["C", "2i", 0.3478, 0.7538, 0.9623], ["C", "2i", 0.3486, 0.5954, 0.5093], ["O", "2i", 0.1538, 0.2958, 0.2664], ["O", "2i", 0.2609, 0.267, 0.1035], ["O", "2i", 0.3794, 0.192, 0.2464], ["O", "2i", 0.4599, 0.5008, 0.2384], ["N", "2i", 0.1185, 0.8378, 0.0216], ["N", "2i", 0.1429, 0.0361, 0.8804], ["N", "2i", 0.161, 0.5369, 0.7334], ["N", "2i", 0.1464, 0.1069, 0.7982], ["N", "2i", 0.1945, 0.5131, 0.6521], ["N", "2i", 0.2104, 0.4594, 0.564], ["N", "2i", 0.2577, 0.0676, 0.7399], ["N", "2i", 0.3047, 0.857, 0.5673], ["H", "2i", -0.0192, 0.7212, 0.1411], ["H", "2i", 0.1509, 0.8907, 0.2947], ["H", "2i", 0.1469, 0.5386, 0.1578], ["H", "2i", 0.1663, 0.1111, 0.445], ["H", "2i", 0.2328, 0.6423, 0.3241], ["H", "2i", 0.1943, 0.1889, 0.6305], ["H", "2i", 0.3539, 0.5165, 0.4383], ["H", "2i", 0.3948, 0.5697, 0.0443], ["H", "2i", 0.4186, 0.9267, 0.7492], ["H", "2i", 0.4484, 0.7664, 0.9086], ["H", "2i", 0.4295, 0.2417, 0.6487], ["H", "2i", 0.4845, 0.6626, 0.5556], ["Cl", "2i", 0.313, 0.3136, 0.2146]], "relaxed_in": "r²SCAN+rVV10", "before_relaxation": {"source": "a measured one from the Crystallography Open Database", "space_group": "P-1", "cell": {"a": 8.359, "b": 8.374, "c": 13.345, "alpha": 98.45, "beta": 92.96, "gamma": 114.87}, "sites": [["Cu", "1a", 0, 0, 0], ["C", "2i", 0.0895, 0.7329, 0.0944], ["C", "2i", 0.1816, 0.631, 0.1048], ["C", "2i", 0.1832, 0.891, 0.3882], ["C", "2i", 0.2082, 0.02, 0.4728], ["C", "2i", 0.2264, 0.7517, 0.399], ["C", "2i", 0.2395, 0.84, 0.9601], ["C", "2i", 0.2505, 0.9482, 0.8819], ["C", "2i", 0.2782, 0.0046, 0.5657], ["C", "2i", 0.2955, 0.7468, 0.4947], ["C", "2i", 0.3093, 0.6383, 0.0415], ["C", "2i", 0.3219, 0.1494, 0.6588], ["C", "2i", 0.337, 0.9761, 0.7974], ["C", "2i", 0.3389, 0.7441, 0.9673], ["C", "2i", 0.3484, 0.6008, 0.5128], ["O", "2i", 0.1584, 0.2846, 0.2686], ["O", "2i", 0.2466, 0.2576, 0.1053], ["O", "2i", 0.3587, 0.161, 0.2351], ["O", "2i", 0.447, 0.4664, 0.2408], ["N", "2i", 0.1183, 0.8376, 0.0238], ["N", "2i", 0.1464, 0.0364, 0.8847], ["N", "2i", 0.1583, 0.543, 0.7284], ["N", "2i", 0.1615, 0.1166, 0.806], ["N", "2i", 0.1937, 0.5177, 0.6489], ["N", "2i", 0.2142, 0.4642, 0.5609], ["N", "2i", 0.2772, 0.079, 0.7531], ["N", "2i", 0.3225, 0.8718, 0.5772], ["H", "2i", 0.003, 0.7286, 0.1387], ["H", "2i", 0.1367, 0.898, 0.3233], ["H", "2i", 0.1573, 0.5569, 0.1549], ["H", "2i", 0.1785, 0.1164, 0.4676], ["H", "2i", 0.2092, 0.6611, 0.342], ["H", "2i", 0.2562, 0.2212, 0.6476], ["H", "2i", 0.3648, 0.542, 0.4467], ["H", "2i", 0.376, 0.5716, 0.0486], ["H", "2i", 0.4201, 0.9331, 0.775], ["H", "2i", 0.4252, 0.7506, 0.9225], ["H", "2i", 0.4505, 0.2303, 0.6671], ["H", "2i", 0.4635, 0.655, 0.5573], ["Cl", "2i", 0.3024, 0.2922, 0.214]]}}, "measured": ["Measured at 153 K: a = 8.359 Å, b = 8.374 Å, c = 13.345 Å, α = 98.45°, β = 92.96° and γ = 114.87° (Inorganic Chemistry, 2012; COD 4328629). The relaxed volume is 5.4% smaller. In the measured cell, the relaxed fractional coordinates put the farthest atom 0.49 Å from its measured place."], "notes_on_the_results": {"notes": ["DFT reaches this structure both by itself and after a learned potential has taken the relaxation's first steps. No distortion of lower symmetry was looked for, except any that an order of spins or orbitals brings, so the crystal may be unstable against one.", "Its volume ends 5% smaller than in the measured structure from which it began. The calculation leaves out thermal and zero-point expansion.", "Through its 2 O and 4 N, Cu shares corners with 2 Cl. Through its 4 O, Cl shares a corner with 1 Cu. That count leaves out C.", "The strongest bonds, judged by their lengths, form separate CuC₂₈O₈N₁₆H₂₄Cl₂ groups, and the shortest contact between those is H–H at 2.21 Å. Between atoms other than H it is C–O at 2.98 Å.", "The magnetic order is undecided, since the lowest states are too close to rank with confidence. The spins lie 8.1 Å or more apart and hardly couple, so they would be paramagnetic at all but the lowest temperatures.", "The band gap runs from the top of the valence bands at Γ in the majority spin to the bottom of the conduction bands at the zone-boundary point k = (0.5, −0.5, 0.5) in the other. The least direct gap within one spin lies at the zone-boundary point k = (0, 0.5, 0). Here k is in the reciprocal axes of the conventional cell."]}, "run_times": {"relaxation_and_ground_state": ["The learned potential PET-MAD, first guess at the structure, which DFT may not use (79 atoms): 67 s on 4 vCPUs (AMD EPYC).", "r²SCAN+rVV10 single point, 17 runs: from 15 s (79 atoms, 12 k-points, light settings) to 56 s (79 atoms, 12 k-points, spin-polarised, light settings) on 16 vCPUs, summing to 9.1 min.", "r²SCAN+rVV10 relaxation, 6 runs (spin-polarised): from 31 s (79 atoms, 18 k-points, 2 steps) to 2.0 min (158 atoms, 40 k-points, 2 steps) on 16 vCPUs, summing to 9.0 min.", "r²SCAN+rVV10 single point with band energies, 3 runs (79 atoms, 80 k-points, spin-polarised): from 97 s (bands at 15 k-points) to 3.6 min (bands at 52 k-points) on 16 vCPUs, summing to 8.0 min.", "Together these used 7.0 vCPU-hours."]}}